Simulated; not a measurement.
{"formula": "BaPd2Zn", "space_group": "R-3m", "property": "plasma frequency and Fermi velocity", "method": {"name": "r²SCAN", "program": "The DFT code and BoltzTraP2 26.3.1", "known_error": "In our tests on 28 metals, its plasma frequencies missed the measured ones by 13% in the median and were mostly too high, most of all in the magnets Fe and FeSn, at 1.7 and 2.6 times the measured."}, "notes": ["BoltzTraP2 interpolated the bands from 264 irreducible k-points. The sums over the Fermi surface are at 300 K, without spin–orbit coupling. The plasma frequency is Drude's, unscreened. All electrons are taken to have one mean free path λ, which isn't calculated. Correlations that make electrons heavier are left out."], "values": {"plasma_frequency_eV": 4.74, "rms_fermi_velocity_1e5_m_per_s": 7.38, "resistivity_times_mean_free_path_1e-16_ohm_m2": 17.1, "lowest_plasma_frequency_eV": 3.24, "highest_plasma_frequency_eV": 5.34, "resistivity_times_mean_free_path_along_best_axis_1e-16_ohm_m2": 14.0, "resistivity_times_mean_free_path_along_worst_axis_1e-16_ohm_m2": 31.2}, "structure": {"cell": {"a": 4.447, "c": 16.392}, "sites": [["Ba", "3a", 0, 0, 0], ["Pd", "6c", 0, 0, 0.1956], ["Zn", "3b", 0, 0, 0.5]], "relaxed_in": "r²SCAN", "starting_structure": "a calculated one from the Open Quantum Materials Database"}, "ground_state": {"method": "r²SCAN", "program": "dft", "energy_above_hull_meV_per_atom": 38, "magnetic_order": "none"}, "notes_on_the_results": {"notes": ["The plasma frequency is 5.34 eV in the ab plane and 3.24 along c, with a root mean square of 4.74. On their own k-mesh, these sums have 0.37 states per eV and atom at the Fermi level.", "The resistivity times λ is 14.0 × 10⁻¹⁶ Ω m² in the ab plane and 31.2 along c, with a harmonic mean of 17.1."]}, "run_times": {"this_property": ["r²SCAN single point with band energies, 3 runs (4 atoms, 675 k-points): from 11 s (bands at 101 k-points) to 22 s (bands at 320 k-points) on 4 vCPUs (AMD EPYC), summing to 55 s.", "BoltzTraP2, band interpolation and Boltzmann transport, 2 runs (4 atoms, 3 bands): 8 s (101 irreducible k-points) and 8 s (264 irreducible k-points) on 4 vCPUs (AMD EPYC).", "Together these used 4.7 vCPU-minutes."]}}